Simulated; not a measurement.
{"formula": "Pd12Au3Ga", "space_group": "P4/mmm", "property": "Bader charges", "method": {"name": "r²SCAN, with Bader's analysis of the density", "program": "our DFT code", "known_error": "In our tests on over 100 crystals, our DFT code's and VASP's mean charges of an element differed by 0.01 e in the median, and by about 0.3 e at most, in perchlorates, where our DFT code's match a calculation with all the electrons."}, "notes": ["Sites are numbered by element in the order of the structure's list, and are given only where an element's atoms differ by 0.05 e or more.", "A Bader charge is not an oxidation state: in a salt it's usually smaller, and in an alloy it also counts how the atoms share the space.", "Our own script averages the atoms' charges, and gives any maximum of the density on a bond between two like atoms of a non-metal or metalloid to those atoms.", "Electrons between the atoms, as in an electride, count as an atom's unless the density has a maximum there.", "The values leave out spin–orbit coupling."], "caution": "The crystal's structure or ground state is in some doubt; see the notes after the results.", "structure": {"cell": {"a": 3.972, "c": 15.525}, "sites": [["Pd", "1a", 0, 0, 0], ["Pd", "1b", 0, 0, 0.5], ["Pd", "2g", 0, 0, 0.2542], ["Pd", "4i", 0, 0.5, 0.1272], ["Pd", "4i", 0, 0.5, 0.3826], ["Au", "1c", 0.5, 0.5, 0], ["Au", "2h", 0.5, 0.5, 0.2546], ["Ga", "1d", 0.5, 0.5, 0.5]], "relaxed_in": "r²SCAN", "starting_structure": "a calculated one from the Alexandria database"}, "values": {"mean_charges_e": {"Pd": -0.02, "Au": -0.16, "Ga": 0.72}, "charges_of_unlike_sites_e": {"Pd1": 0.05, "Pd2": -0.15, "Pd3": 0.03, "Pd4": 0.05, "Pd5": -0.1}, "mean_basin_volumes_Å3": {"Pd": 15.1, "Au": 17.2, "Ga": 11.6}}, "ground_state": {"method": "r²SCAN", "program": "our DFT code", "energy_above_hull_meV_per_atom": 9, "magnetic_order": "ferromagnetic", "kind_of_order_is_decided_in_this_method": false}, "notes_on_the_results": {"notes": ["The remaining notes are on the crystal's structure and ground state.", "DFT often gives a metal weak moments that the real one lacks, so this one's may not be real."]}, "run_times": {"this_property": ["Our DFT code, r²SCAN single point with Bader charges (16 atoms, 864 k-points, spin-polarised): 2.5 min on 16 vCPUs (AMD EPYC)."]}}